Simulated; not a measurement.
{"formula": "NaSmMgCl6", "space_group": "P-31c", "property": "refractive index and optical absorption", "method": {"name": "r²SCAN+rVV10 by independent particles, moved to HSE06's gap, without excitons, local fields, phonons or spin–orbit coupling", "program": "our DFT code", "known_error": "We have no test with 4f electrons held in the core, and in our tests on 54 other crystals with direct gaps over 1.2 eV, it missed the refractive index measured below the gap by 3% on average."}, "notes": ["The 4f electrons of Sm are held in the core, so every transition from or to them is missing, and the real crystal can absorb light below these onsets.", "The onsets rest on HSE06's gap, which is too narrow in such halides, and leave out excitons, which lower a real edge and so take back part of that error. In our tests on five, that gap lay from 1.5 eV under the measured edge of absorption to 0.3 above it.", "The remaining notes are on the crystal's structure and ground state.", "Sm is calculated as trivalent, with its 4f electrons held in the core, so their moment and levels are left out. Its PAW file is pslibrary's, regenerated with an added f projector that was set by agreement with VASP.", "Sm's empty 4f level may really lie below the conduction band, and narrow the gap.", "The gap in r²SCAN+rVV10 is usually too narrow, unless a real 4f level lies inside it."], "structure": {"cell": {"a": 6.662, "c": 11.982}, "sites": [["Na", "2b", 0, 0, 0], ["Sm", "2c", "1/3", "2/3", 0.25], ["Mg", "2d", "2/3", "1/3", 0.25], ["Cl", "12i", 0.0225, 0.3625, 0.6294]], "relaxed_in": "r²SCAN+rVV10", "starting_structure": "a calculated one from the Alexandria database"}, "values": {"refractive_index_at_long_wavelengths": 1.71, "electronic_permittivity": 2.92, "refractive_index_at_589_nm": 1.73, "refractive_index_at_589_nm_by_polarisation": {"across c": 1.74, "along c": 1.71}, "birefringence_at_long_wavelengths": 0.03, "birefringence_at_589_nm": 0.032, "abbe_number": 43, "onset_of_direct_absorption_at_1_per_μm_eV": 6.35, "onset_above_band_gap_eV": 0.18, "onset_of_direct_absorption_at_10_per_μm_eV": 6.55, "direct_absorption_at_589_nm_per_μm": 0, "efficiency_of_an_ideal_solar_cell_0.5_μm_thick_by_direct_absorption_percent": 0.0}, "ground_state": {"method": "r²SCAN+rVV10", "program": "our DFT code", "energy_above_hull_meV_per_atom": 37, "magnetic_order_without_4f_moments": "none"}, "notes_on_the_results": {"notes": ["Every transition is moved up by 0.91 eV, which makes the least direct gap 6.24 eV, as in HSE06. The band gap in HSE06 is 6.16 eV, and without phonons nothing is absorbed between the two.", "The transition across r²SCAN+rVV10's least direct gap, at Γ, is forbidden or nearly so: its Kane energy 2|p|²/m is under 0.01 eV. The first transition at that point whose mean Kane energy is 1 eV or more lies 0.53 eV higher.", "Up to 13 eV, the mean ε₂, smoothed by 0.1 eV, has peaks of 3.0 at 7.1 eV, 5.6 at 9.3 eV and 4.3 at 11.4 eV."]}, "run_times": {"this_property": ["Our DFT code, HSE06 single point with band energies (18 atoms, 18 k-points, bands at 5 k-points): 2.5 min on 16 vCPUs (Intel Xeon).", "Our DFT code, r²SCAN+rVV10 single point with independent-particle optics (18 atoms, 48 k-points, 166 bands, k·p interpolation between the k-points): 2.9 min on 4 vCPUs (Intel Xeon).", "Our DFT code, r²SCAN+rVV10 single point with independent-particle optics (18 atoms, 48 k-points, 1 k-point for the optics, 57 empty bands): 61 s on 4 vCPUs (Intel Xeon).", "Together these used 56 vCPU-minutes."]}}